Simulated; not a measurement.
{"formula": "Li4MoO5", "space_group": "P-1", "property": "large polarons", "method": {"name": "r²SCAN, by Fröhlich's model and Feynman's solution of it, from the band masses, the Born charges and the vibrations at Γ", "program": "dft", "known_error": "In our tests on six simple semiconductors and halides, the electrons' coupling lay within 20% of the value that follows from measurements in five (listed by Devreese, arXiv:cond-mat/0004497) and was half of it in CuCl (whose measured phonon we took from memory), and holes, edges of d or f bands and compounds of Pb, Bi or Po weren't tested."}, "notes": ["Masses are in electron masses, at the polar phonons' energy from each band edge, and α is the Fröhlich coupling. The model leaves out short-range forces, which can trap a carrier whatever its α.", "Here k is in the reciprocal vectors of the cell that is given.", "The remaining notes are on the crystal's structure and ground state.", "A real form can lie above another if it is made at high pressure or temperature. DFT can also misrank two forms, as r²SCAN puts rutile above anatase, and hcp Co above bcc.", "In a wide-gap oxide of Ti, V, Nb, Ta, Mo or W, the gap in r²SCAN is typically 0 to 15% below the measured edge of absorption, by our tests."], "caution": "Some of these results are doubtful; see the notes after them.", "values": {"electron_frohlich_coupling": 4.8, "electron_polaron_binding_meV": 414, "electron_polaron_mass_m_e": 14, "hole_frohlich_coupling": null, "hole_polaron_binding_meV": null, "hole_polaron_mass_m_e": null, "mean_longitudinal_polar_phonon_meV": 80}, "structure": {"cell": {"a": 5.045, "b": 5.111, "c": 7.652, "alpha": 107.93, "beta": 102.26, "gamma": 101.52}, "sites": [["Li", "1a", 0, 0, 0], ["Li", "1f", 0.5, 0, 0.5], ["Li", "2i", 0.0784, 0.1872, 0.703], ["Li", "2i", 0.1878, 0.3844, 0.3886], ["Li", "2i", 0.2809, 0.6046, 0.0986], ["Mo", "2i", 0.3979, 0.7678, 0.7824], ["O", "2i", 0.0755, 0.6069, 0.8447], ["O", "2i", 0.1696, 0.8125, 0.5753], ["O", "2i", 0.2759, 0.0129, 0.2479], ["O", "2i", 0.3688, 0.1782, 0.9595], ["O", "2i", 0.4504, 0.4259, 0.6614]], "relaxed_in": "r²SCAN", "starting_structure": "a measured one from the Crystallography Open Database"}, "ground_state": {"method": "r²SCAN", "program": "dft", "energy_above_hull_meV_per_atom": 11, "magnetic_order": "none"}, "notes_on_the_results": {"notes": ["ε∞ is 3.98 and ε₀ is 20.5, and 1/ε∞ − 1/ε₀, as a mean over directions, is 0.202. The longitudinal polar modes that screen most lie between 52 and 105 meV.", "Electrons, at a point near k = (0.28, 0.33, −0.37): the conductivity mass is 2.9, and α uses ⟨√m⟩² = 3.2. Summed over the polar modes, α is 4.80, and with a mean phonon of 80 meV the length √(ħ/2mω) is 3.9 Å. The polaron is bound by 414 meV, and its mass is 14. With the band's anisotropy, the coupling is taken to add to the polaron's mass as α = 5.34 would in a round band. By direction and band, the masses run from about 1.8 to 6.9 or more, so one mass stands for them only roughly. So heavy a carrier, with so short a length, may really be a small polaron, which this model doesn't describe. At 0.50 Å⁻¹ from this edge the band is still within 0.04 eV of it, where even the heaviest fitted mass would put it 0.14 eV away. So the band is flatter along that way than the model takes it to be, or has another valley there, and these carriers' values are rough.", "Holes, at the zone-boundary point k = (0.5, 0, −0.5): the conductivity mass is 3.4, and α uses ⟨√m⟩² = 4.4. Summed over the polar modes, α is 5.61, and with a mean phonon of 80 meV the length √(ħ/2mω) is 3.3 Å. The polaron is bound by 497 meV, and its mass is 42. With the band's anisotropy, the coupling is taken to add to the polaron's mass as α = 6.83 would in a round band. By direction and band, the masses run from about 1.7 to 15 or more, so one mass stands for them only roughly. The polaron's binding and mass are unsure, since so strongly coupled a carrier may well trap itself and hop, which a large polaron's model doesn't describe. None of these numbers for the holes counts as a value, since in r²SCAN another valley at a point near k = (0.14, 0.43, −0.06), or a flat stretch of the band, lies within 0.05 eV of their edge, and the model leaves that out.", "The remaining notes are on the crystal's structure and ground state.", "The crystal lies 11 meV per atom above another structure of this formula, one from OQMD in space group C2/c."]}, "run_times": {"this_property": ["r²SCAN DFPT Γ-point phonons, permittivity and Born charges with their ground state (20 atoms, 60 k-points, further k-points of its own for the field's response): 32 s on 16 vCPUs (AMD EPYC).", "r²SCAN single point with band energies, 2 runs (20 atoms, 60 k-points): 9 s (bands at 189 k-points) and 18 s (bands at 392 k-points) on 16 vCPUs (AMD EPYC).", "r²SCAN single point with band energies (20 atoms, 60 k-points, bands at 15 k-points): 10 s on 4 vCPUs (Intel Xeon).", "Together these used 16 vCPU-minutes."]}}